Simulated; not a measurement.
{"reaction": "InCl2(NH2) → InCl2 + NH2", "what": "Loss of NH2 from amidodichloroindium as a radical, in the gas", "ligands": {"NH2": "amido"}, "about": "Each species is calculated as one uncharged molecule in vacuum, in its lowest form found, whatever its form in a real solid, liquid or vapour. Molecules are chosen to fill series, and some have never been made.", "series": ["Loss of NH2 from MCl2(NH2) as a radical, in the gas", "Loss of X from InCl2X as a radical, in the gas", "Loss of NH2 from In(NH2)Z2 as a radical, in the gas", "Loss of NH2 from In(NH2)ₙCl₃₋ₙ as a radical, in the gas"], "method": {"program": "The DFT code, in Gaussian basis sets, with all electrons and scalar relativity (X2C).", "structures": "Shapes, conformers and spins were searched with the learned potential OrbMol-v2. The lowest few of each spin were then relaxed in PBE0-D3(BJ), which also gave the harmonic vibrations. That used x2c-TZVPPall on C and H, and the energies' basis on other atoms.", "energies": "Single points on those structures, each with a search for lower electronic states, in x2c-TZVPPall (quadruple zeta from K on) with added diffuse functions, and with no counterpoise correction. Open shells are unrestricted, and so is a singlet where that lowers it. Each species has the spin that is lowest in ωB97M-V, which is the main method. ωB97M(2) is a double hybrid.", "CCSD(T)": "On restricted Hartree–Fock orbitals, in x2c-TZVPPall, plus MP2's change on going to x2c-QZVPPall with added diffuse functions. Hf to Hg instead have cc-pwCVTZ-PP and cc-pwCVQZ-PP, with core potentials. The valence is correlated, with any shells just under it, and the rest is frozen. It isn't extrapolated to a complete basis.", "thermal_terms": "An ideal gas at 1 bar, of rigid rotors with PBE0-D3(BJ)'s unscaled harmonic vibrations. The entropy of modes under about 100 cm⁻¹ is damped by Grimme's formula. Only one conformer counts, so entropies and free energies of floppy molecules are rough. All the methods share these terms, and the spin–orbit shift.", "charges_and_bond_orders": "Intrinsic charges and spin populations come from the DFT code's own form of intrinsic atomic orbitals, and bond orders are Wiberg–Mayer indices in similar orbitals.", "spin_orbit_coupling": "Its shift is that of self-consistent two-component PBE0, in a triple-zeta basis with spin–orbit core potentials on heavy atoms. A light degenerate radical has its first-order lowering instead, and a free F, Cl or Br atom has its hydride's shift plus that lowering (an atom's from the DFT code's built-in PBE atom)."}, "check_against_measurements": "This reaction counts as unchecked, as the check had too few cases like it. On 36 measured main-group bond enthalpies (nearly all to H, halogens or alkyls, and none of them to Ga or In), ωB97M-V is off by a mean of 10 kJ/mol (3.1%), and passes the marks that were set beforehand.", "check_of_the_search": "Of 139 random reactions that were searched again, with 2.5 times the effort and other random starts, 0 of 263 species and 2 of 32 saddles came out over 4 kJ/mol lower. The largest fall in a barrier was 41 kJ/mol (13%). The reaction enthalpies moved by a mean of 0.1 kJ/mol (0.04%). That leaves out 1 whose repeat hadn't ended.", "products_less_reactants": {"enthalpy_at_298_K_kJ_per_mol": {"ωB97M-V": 291.2, "PBE0-D3(BJ)": 275.8, "r²SCAN-D4": 266.7, "ωB97M(2)": 295.7, "CCSD(T)": 289.5}, "agreement": "The 5 values agree on its sign. They span 29 kJ/mol, or 10% of ωB97M-V's.", "its_parts_kJ_per_mol": {"ωB97M-V electronic energy": 304.1, "spin–orbit shift": 0.1, "PBE0-D3(BJ) zero-point energy": -16.9, "heating to 298 K": 3.9}, "PBE0-D3(BJ)_entropy_at_298_K_J_per_mol_K": 153, "ωB97M-V_Gibbs_energy_at_1_bar_kJ_per_mol": {"298 K": 246, "500 K": 214, "700 K": 184}, "D3(BJ)_dispersion's_part_of_PBE0's_value_kJ_per_mol": 4.3}, "the_broken_bond_in_PBE0-D3(BJ)": {"ligand": "NH2", "distances_Å": {"In–N": 2.002}, "bond_order": 0.95, "relaxed_force_constant_N_per_m": 258, "ligand's_intrinsic_charge_e": -0.33, "ligand's_Bader_charge_e": -0.46, "electronic_energy_to_part_the_unrelaxed_fragments_kJ_per_mol": 292, "their_relaxation_afterwards_kJ_per_mol": {"the rest": -2, "the ligand": -3}}, "ceilings_on_the_rate": {"method": "A rough ceiling, as no path was searched: the equilibrium constant, times the rate at which the two products would rejoin if every collision of hard spheres 5 Å across did so, and at most kT/h. A barrier to rejoining, a change of spin or the need to line up makes the real rate lower, perhaps by powers of ten. It's the forward rate alone, in the high-pressure limit, so a small molecule at a reactor's pressure can be far slower, and a surface far faster. The rates aren't checked against measurements, and an error of 10 kJ/mol changes one 8-fold at 300 °C. The methods share their entropies, whose error can be tenfold too, and isn't in the spread.", "200 °C": {"log10_of_the_rate_per_s": {"ωB97M-V": -14.1, "PBE0-D3(BJ)": -12.4, "r²SCAN-D4": -11.4, "ωB97M(2)": -14.6, "CCSD(T)": -13.9}, "spread_across_methods_in_powers_of_ten": 3.2, "in_ωB97M-V": {"set_by": "the products' parting", "ΔH_kJ_per_mol": 290, "log10_of_the_prefactor_of_exp(−ΔH/RT)_per_s": 17.9}}, "300 °C": {"log10_of_the_rate_per_s": {"ωB97M-V": -8.6, "PBE0-D3(BJ)": -7.2, "r²SCAN-D4": -6.3, "ωB97M(2)": -9.0, "CCSD(T)": -8.4}, "spread_across_methods_in_powers_of_ten": 2.6, "in_ωB97M-V": {"set_by": "the products' parting", "ΔH_kJ_per_mol": 289, "log10_of_the_prefactor_of_exp(−ΔH/RT)_per_s": 17.8}}, "400 °C": {"log10_of_the_rate_per_s": {"ωB97M-V": -4.7, "PBE0-D3(BJ)": -3.5, "r²SCAN-D4": -2.8, "ωB97M(2)": -5.0, "CCSD(T)": -4.5}, "spread_across_methods_in_powers_of_ten": 2.3, "in_ωB97M-V": {"set_by": "the products' parting", "ΔH_kJ_per_mol": 288, "log10_of_the_prefactor_of_exp(−ΔH/RT)_per_s": 17.7}}}, "species": [{"species": "InCl2(NH2)", "name": "amidodichloroindium", "formula": "H2Cl2InN", "spin": "singlet", "starts_relaxed": {"by the learned potential": 24, "by DFT, until clearly higher": 3}, "in_PBE0-D3(BJ)": {"bonds_to_the_centre": [{"ligand": "Cl", "count": 2, "distances_Å": {"In–Cl": 2.31}, "bond_order": 0.9, "relaxed_force_constant_N_per_m": 216, "ligand's_intrinsic_charge_e": -0.37}, {"ligand": "NH2", "count": 1, "distances_Å": {"In–N": 2.002}, "bond_order": 0.95, "relaxed_force_constant_N_per_m": 258, "ligand's_intrinsic_charge_e": -0.33}], "angles_degrees": {"Cl–In–Cl": [117], "Cl–In–N": [121]}, "centre's_charge_e": {"intrinsic": 1.07, "Bader": 1.62}, "dipole_moment_D": 2.83, "highest_filled_level_eV": -8.13, "orbital_gap_eV": 5.95, "zero_point_energy_kJ_per_mol": 71.8, "entropy_at_298_K_J_per_mol_K": 354, "strongest_harmonic_infrared_bands_[cm⁻¹,km/mol]": [[382, 78], [446, 128], [634, 38], [809, 34], [3673, 29]], "atoms_Å": "In 0.000 0.000 0.000; Cl 0.359 -2.025 -1.051; Cl 1.663 1.591 -0.189; N -1.755 0.426 0.864; H -1.732 1.148 1.571; H -2.277 -0.366 1.209"}}, {"species": "InCl2", "name": "indium dichloride", "formula": "Cl2In", "spin": "doublet", "⟨S²⟩_in_ωB97M-V": 0.755, "starts_relaxed": {"by the learned potential": 8, "by DFT, until clearly higher": 3}, "in_PBE0-D3(BJ)": {"bonds_to_the_centre": [{"ligand": "Cl", "count": 2, "distances_Å": {"In–Cl": 2.352}, "bond_order": 0.95, "relaxed_force_constant_N_per_m": 178, "ligand's_intrinsic_charge_e": -0.36}], "angles_degrees": {"Cl–In–Cl": [119]}, "centre's_charge_e": {"intrinsic": 0.72, "Bader": 1.12}, "centre's_intrinsic_spin_population": 0.67, "dipole_moment_D": 2.57, "highest_filled_level_eV": -7.11, "orbital_gap_eV": 2.65, "zero_point_energy_kJ_per_mol": 4.5, "entropy_at_298_K_J_per_mol_K": 312, "strongest_harmonic_infrared_bands_[cm⁻¹,km/mol]": [[320, 19], [349, 82]], "atoms_Å": "In 0.000 0.000 0.000; Cl -2.211 -0.617 0.513; Cl 1.285 -1.389 -1.397"}}, {"species": "NH2", "name": "aminyl radical", "formula": "H2N", "smiles": "[NH2]", "spin": "doublet", "⟨S²⟩_in_ωB97M-V": 0.753}], "run_times": ["search over shapes, conformers and spins, with the learned potential OrbMol-v2, 3 runs (3 to 6 atoms): 12 to 25 s each on 4 vCPUs (AMD EPYC).", "PBE0-D3(BJ) relaxations and vibrations, in the DFT code, 3 runs (3 to 6 atoms): 11 to 189 s each on 4 vCPUs (AMD EPYC).", "single points in four functionals, with PBE0's charges and bond orders, in the DFT code, 3 runs (3 to 6 atoms): 13 to 61 s each on 4 vCPUs (AMD EPYC).", "PBE0 single points without and with spin–orbit coupling, in the DFT code, 3 runs (3 to 6 atoms): 6 to 23 s each on 4 vCPUs (AMD EPYC).", "CCSD(T) in a triple-zeta basis, and MP2 in a quadruple-zeta one, in the DFT code, 2 runs (3 to 6 atoms): 14 to 21 s each on 8 vCPUs (AMD EPYC).", "CCSD(T) in a triple-zeta basis, and MP2 in a quadruple-zeta one, in the DFT code (3 atoms): 6 s on 4 vCPUs (AMD EPYC).", "PBE0-D3(BJ) single points of the two unrelaxed fragments, in the DFT code (3 atoms): 6 s on 4 vCPUs (AMD EPYC)."]}